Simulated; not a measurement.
{"formula": "Cd2PoSe", "space_group": "P-4m2", "property": "effective masses", "method": {"name": "r²SCAN+rVV10 without spin–orbit coupling or phonons, as the bare bands' conductivity masses, averaged over each edge's carriers at 300 K", "program": "The DFT code and BoltzTraP2 26.3.1", "known_error": "In our tests on two lead chalcogenides, of whose gaps spin–orbit coupling takes much, masses without it were about four times the measured ones or more."}, "notes": ["A carrier's mass is the harmonic mean over directions.", "The distance to the next band is the least at one k-point, among the states within 0.1 eV of the edge.", "A density-of-states mass gives the effective density of states at 300 K, and can lie under the conductivity mass where a band isn't parabolic.", "Spin–orbit coupling splits a degenerate valence top, and can make the holes' density-of-states mass lighter.", "The remaining notes are on the crystal's structure and ground state.", "Nearly all the compounds of Po from which the hull is built are copies of like elements' compounds, so a missing competing phase is likelier than usual.", "Without spin–orbit coupling, the gap in r²SCAN+rVV10 of a compound of Pb, Bi or Po can be far wider than the real one, as it is in PbTe and Bi₂Te₃.", "With spin–orbit coupling a gap in r²SCAN+rVV10 is usually too narrow, so it needn't be nearer the real one than the gap without."], "caution": "Some of these results are doubtful; see the notes after them.", "structure": {"cell": {"a": 4.527, "c": 6.402}, "sites": [["Cd", "2g", 0, 0.5, 0.2761], ["Po", "1a", 0, 0, 0], ["Se", "1c", 0.5, 0.5, 0.5]], "relaxed_in": "r²SCAN+rVV10", "starting_structure": "a guess, made by putting other elements into another crystal's structure, with its cell estimated from like compounds, by learned potentials and a fit to DFT's volumes"}, "values": {"electron_mass_mₑ": 0.035, "electron_masses_by_direction_mₑ": {"in the ab plane": 0.03, "along c": 0.047}, "electron_density_of_states_mass_mₑ": 0.029, "effective_density_of_conduction_states_at_300_K_per_cm3": 1.2e+17, "conduction_bottom_at": "Γ", "distance_to_the_next_conduction_band_eV": 2.53, "hole_mass_mₑ": 0.47, "hole_masses_by_direction_mₑ": {"in the ab plane": 0.4, "along c": 0.75}, "hole_density_of_states_mass_mₑ": 1.3, "effective_density_of_valence_states_at_300_K_per_cm3": 3.6e+19, "valence_top_at": "Γ", "distance_to_the_next_valence_band_eV": 0.0}, "ground_state": {"method": "r²SCAN+rVV10", "program": "dft", "energy_above_hull_meV_per_atom": 30, "magnetic_order": "none"}, "notes_on_the_results": {"notes": ["Spin–orbit coupling, which is left out, takes much of HSE06's gap, so the real masses may be far from these, and even several times lighter.", "Two bands meet at the valence top, to within 5 meV.", "With spin–orbit coupling HSE06 leaves little or no gap, so the real crystal may be a semimetal without these band edges."]}, "run_times": {"this_property": ["r²SCAN+rVV10 single point with band energies, 4 runs (4 atoms, 245 k-points): from 19 s (bands at 50 k-points) to 78 s (bands at 253 k-points) on 4 vCPUs (Intel Xeon), summing to 3.1 min.", "r²SCAN+rVV10 single point with band energies, 2 runs (4 atoms, 245 k-points, bands at 320 k-points): 23 to 29 s each on 16 vCPUs (Intel Xeon).", "BoltzTraP2, band interpolation and Boltzmann transport (4 atoms, 4 bands, 669 irreducible k-points): 29 s on 4 vCPUs (AMD EPYC).", "Together these used 28 vCPU-minutes."]}}